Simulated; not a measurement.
{"formula": "Ca2Pt3Ge2", "space_group": "C2/m", "property": "Bader charges", "method": {"name": "r²SCAN, with Bader's analysis of the density", "program": "our DFT code", "known_error": "In our tests on over 100 crystals, our DFT code's and VASP's mean charges of an element differed by 0.01 e in the median, and by about 0.3 e at most, in perchlorates, where our DFT code's match a calculation with all the electrons."}, "notes": ["A Bader charge is not an oxidation state: in a salt it's usually smaller, and in an alloy it also counts how the atoms share the space.", "Our own script averages the atoms' charges, and gives any maximum of the density on a bond between two like atoms of a non-metal or metalloid to those atoms.", "Electrons between the atoms, as in an electride, count as an atom's unless the density has a maximum there.", "The values leave out spin–orbit coupling."], "structure": {"cell": {"a": 10.691, "b": 3.904, "c": 7.138, "beta": 115.81}, "sites": [["Ca", "4i", 0.3743, 0, 0.2348], ["Pt", "2a", 0, 0, 0], ["Pt", "4i", 0.123, 0, 0.4367], ["Ge", "4i", 0.3462, 0, 0.7682]], "relaxed_in": "r²SCAN", "starting_structure": "a calculated one from the Alexandria database"}, "values": {"mean_charges_e": {"Ca": 1.4, "Pt": -0.97, "Ge": 0.06}, "mean_basin_volumes_Å3": {"Ca": 13.2, "Pt": 23.9, "Ge": 18.0}}, "ground_state": {"method": "r²SCAN", "program": "our DFT code", "energy_above_hull_meV_per_atom": 97, "magnetic_order": "none"}, "run_times": {"this_property": ["Our DFT code, r²SCAN single point with Bader charges (7 atoms, 735 k-points): 11 s on 16 vCPUs (AMD EPYC)."]}}